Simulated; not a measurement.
{"formula": "YScNi2Ga2", "space_group": "P-3m1", "property": "Bader charges", "method": {"name": "r²SCAN, with Bader's analysis of the density", "program": "our DFT code", "known_error": "In our tests on over 100 crystals, our DFT code's and VASP's mean charges of an element differed by 0.01 e in the median, and by about 0.3 e at most, in perchlorates, where our DFT code's match a calculation with all the electrons."}, "notes": ["A Bader charge is not an oxidation state: in a salt it's usually smaller, and in an alloy it also counts how the atoms share the space.", "Our own script averages the atoms' charges, and gives any maximum of the density on a bond between two like atoms of a non-metal or metalloid to those atoms.", "Electrons between the atoms, as in an electride, count as an atom's unless the density has a maximum there."], "structure": {"cell": {"a": 4.222, "c": 6.617}, "sites": [["Y", "1a", 0, 0, 0], ["Sc", "1b", 0, 0, 0.5], ["Ni", "2d", "1/3", "2/3", 0.2961], ["Ga", "2d", "1/3", "2/3", 0.7139]], "relaxed_in": "r²SCAN", "starting_structure": "a calculated one from the Alexandria database"}, "values": {"mean_charges_e": {"Y": 1.71, "Sc": 1.52, "Ni": -0.98, "Ga": -0.64}, "mean_basin_volumes_Å3": {"Y": 15.9, "Sc": 10.5, "Ni": 18.4, "Ga": 19.4}}, "ground_state": {"method": "r²SCAN", "program": "our DFT code", "energy_above_hull_meV_per_atom": 8, "magnetic_order": "none"}, "run_times": {"this_property": ["Our DFT code, r²SCAN single point with Bader charges (6 atoms, 972 k-points): 20 s on 4 vCPUs (AMD EPYC)."]}}